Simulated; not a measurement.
{"formula": "HfSnO4", "space_group": "Cmmm", "property": "Seebeck coefficient against doping and temperature", "of": {"carriers": "electrons"}, "method": {"name": "Boltzmann equation at a constant relaxation time, on HSE06's bands with spin–orbit coupling, as our own script fitted them to its levels and r²SCAN's", "program": "The DFT code and BoltzTraP2 26.3.1"}, "notes": ["BoltzTraP2 interpolated the bands from 161 k-points that symmetry leaves distinct, and misses further points near the edges by about 1 meV.", "Each mass is that of one parabolic band with as many electrons and the same conductivity or Seebeck coefficient.", "The values without an axis are for grains of all orientations side by side.", "While one sign of carrier conducts, the coefficient depends on how the relaxation time changes with energy, and not on its length. The second set of values has scattering in proportion to the density of states, which in doped crystals missed measurements by more, nearly always falling short, and sometimes had the wrong sign.", "The highest power factor is sought among the dopings of 10¹⁷ to 10²¹ per cm³ that give the coefficient the carriers' own sign, and leave the Fermi level within 0.5 eV of the gap.", "Doping only moves the Fermi level in the static crystal's bands, which is crude at 10²¹ per cm³. Phonon drag and polarons are left out, and whether the crystal can be so doped or so heated isn't calculated.", "The remaining notes are on the crystal's structure and ground state.", "The gap in r²SCAN is typically 20 to 30% too narrow, by our tests."], "caution": "Some of these results are doubtful; see the notes after them.", "values": {"net_doping_per_cm3": [1e+18, 1e+19, 1e+20, 1e+21], "seebeck_coefficient_microvolt_per_K": {"300 K": [-362, -176, -51, null], "600 K": [-452, -258, -97, null], "900 K": [-506, -311, -135, null]}, "seebeck_coefficient_with_scattering_by_density_of_states_microvolt_per_K": {"300 K": [-312, -135, -30, null], "600 K": [-402, -211, -61, null], "900 K": [-454, -259, -90, null]}, "seebeck_coefficient_by_axis_microvolt_per_K": {"a": {"300 K": [-363, -177, -52, null], "600 K": [-454, -260, -99, null], "900 K": [-510, -314, -139, null]}, "b": {"300 K": [-360, -173, -48, null], "600 K": [-448, -254, -91, null], "900 K": [-499, -303, -126, null]}, "c": {"300 K": [-362, -176, -52, null], "600 K": [-454, -260, -99, null], "900 K": [-509, -313, -138, null]}}, "conductivity_over_relaxation_time_1e18_per_ohm_m_s": {"300 K": [0.077, 0.77, 7.1, null], "600 K": [0.075, 0.74, 7.0, null], "900 K": [0.072, 0.72, 6.8, null]}, "conductivity_over_relaxation_time_by_axis_1e18_per_ohm_m_s": {"a": {"300 K": [0.082, 0.81, 7.7, null], "600 K": [0.08, 0.79, 7.6, null], "900 K": [0.078, 0.77, 7.5, null]}, "b": {"300 K": [0.066, 0.65, 5.7, null], "600 K": [0.062, 0.61, 5.5, null], "900 K": [0.058, 0.58, 5.3, null]}, "c": {"300 K": [0.085, 0.84, 7.9, null], "600 K": [0.082, 0.82, 7.8, null], "900 K": [0.08, 0.8, 7.7, null]}}, "fermi_level_above_the_conduction_band_bottom_eV": {"300 K": [-0.04, 0.03, 0.21, null], "600 K": [-0.14, -0.01, 0.19, null], "900 K": [-0.26, -0.08, 0.17, null]}, "conductivity_mass_in_electron_masses": {"300 K": [0.36, 0.37, 0.4, null], "600 K": [0.38, 0.38, 0.4, null], "900 K": [0.39, 0.39, 0.41, null]}, "seebeck_mass_in_electron_masses": {"300 K": [0.36, 0.36, 0.37, null], "600 K": [0.36, 0.36, 0.37, null], "900 K": [0.37, 0.37, 0.38, null]}, "highest_power_factor_over_relaxation_time_1e10_W_per_m_K2_s": {"300 K": 2.5, "600 K": 6.9, "900 K": 12}, "doping_at_that_power_factor_per_cm3": {"300 K": 2e+19, "600 K": 5e+19, "900 K": 1e+20}, "seebeck_coefficient_at_that_power_factor_microvolt_per_K": {"300 K": -130, "600 K": -136, "900 K": -135}, "gap_of_these_bands_eV": 4.12}, "structure": {"cell": {"a": 6.779, "b": 6.831, "c": 3.201}, "sites": [["Hf", "2a", 0, 0, 0], ["Sn", "2c", 0.5, 0, 0.5], ["O", "4h", 0.1957, 0, 0.5], ["O", "4i", 0, 0.3062, 0]], "relaxed_in": "r²SCAN", "starting_structure": "a calculated one, made by putting other elements into a structure from the Materials Project or the Crystallography Open Database and relaxing it with the learned potential PET-OMat"}, "ground_state": {"method": "r²SCAN", "program": "dft", "energy_above_hull_meV_per_atom": 26, "magnetic_order": "none"}, "notes_on_the_results": {"notes": ["The bands are r²SCAN's, corrected by a fit to HSE06's own levels at 67 k-points. Near the edges the fit misses a point that is left out of it by about 2 meV, on average.", "The bands have a gap of 4.12 eV, against a gap of 3.06 eV in r²SCAN with spin–orbit coupling.", "Within 0.3 eV of their bottom, the conduction bands have minima at Γ (one valley).", "A null Seebeck coefficient at one doping is where the Fermi level would lie over 0.5 eV beyond the gap, which wasn't calculated."], "on_the_method": {"known_error": "In our only tests with gaps over 1 eV in r²SCAN, on three oxides and TiCoSb, whose gaps reach 2.2 eV, it fell short of all 14 measured coefficients, typically by a third."}}, "run_times": {"this_property": ["r²SCAN+SOC single point with band energies (6 atoms, 128 k-points, bands at 97 k-points): 10 s on 16 vCPUs (AMD EPYC).", "r²SCAN+SOC single point with band energies, 4 runs (6 atoms, 128 k-points): from 12 s (bands at 6 k-points) to 21 s (bands at 49 k-points) on 4 vCPUs (AMD EPYC), summing to 60 s.", "Gaussian-process model of a hybrid's correction to the bands, 3 runs: 1 s each on 4 vCPUs (AMD EPYC), summing to 3 s.", "HSE06+SOC single point with band energies, 2 runs (6 atoms, 64 k-points, light settings): 34 s (bands at 20 k-points) and 41 s (bands at 28 k-points) on 16 vCPUs (AMD EPYC).", "BoltzTraP2, band interpolation and Boltzmann transport (6 atoms, 5 bands, 161 irreducible k-points): 7 s on 4 vCPUs (AMD EPYC).", "BoltzTraP2, band interpolation and search for valleys (6 atoms, 5 bands, 161 irreducible k-points): 3 s on 4 vCPUs (AMD EPYC).", "Together these used 28 vCPU-minutes."]}}